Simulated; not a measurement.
{"formula": "BaAg2GaSn", "space_group": "Imm2", "property": "surface energy and work function", "of": {"face": "(1 1 2)", "terminations": ["Ag, with Ag at 0.54 Å and BaSn at 0.67 Å beneath it as cut", "Ga, with BaSn at 0.65 Å beneath it as cut"]}, "method": {"name": "r²SCAN on a slab", "program": "dft", "known_error": "In our r²SCAN tests, work functions were 0.2 eV too low on average and up to 0.7 (37 faces of 16 crystals), and five elements' mean surface energies within 21% of measurement; compounds' are untested."}, "notes": ["The surface stress is rough: in our test on one face of a metal, it went from 0.8 to 1.9 N/m with the mesh and the thickness.", "The slab's two sides differ, so its energy and stress are their means, and any pair of numbers is in the order of the terminations.", "The slab is bare and stoichiometric. A learned potential (PET-OMat) chose its cut and starting positions, from which r²SCAN relaxed it, with its middle held. A reconstruction may have been missed, and no other thickness was tried.", "The values leave out spin–orbit coupling."], "structure": {"cell": {"a": 4.615, "b": 4.773, "c": 11.417}, "sites": [["Ba", "2a", 0, 0, 0], ["Ag", "2a", 0, 0, 0.3845], ["Ag", "2b", 0, 0.5, 0.7279], ["Ga", "2a", 0, 0, 0.6155], ["Sn", "2b", 0, 0.5, 0.2532]], "relaxed_in": "r²SCAN", "starting_structure": "a calculated one from the Alexandria database", "slab": {"atoms": 30, "thickness_A": 17.2, "surface_cell": {"a": 6.6, "b": 6.64, "gamma": 89.0}}}, "values": {"mean_surface_energy_J_per_m2": 0.63, "work_function_eV": [3.34, 3.5], "mean_tensile_surface_stress_averaged_over_directions_N_per_m": 0.7, "outer_atoms_move_out_from_slab_middle_A": [{"Ag": -0.33}, {"Ga": -0.28}]}, "ground_state": {"method": "r²SCAN", "program": "dft", "energy_above_hull_meV_per_atom": 34, "magnetic_order": "none"}, "notes_on_the_results": {"notes": ["The cut breaks 9.1 Ba–Ag (3.48 to 3.92 Å), 6.8 Ag–Sn (2.82 to 3.33 Å), 4.6 Ba–Ga (3.57 Å), 4.6 Ba–Sn (3.64 to 3.75 Å), 2.3 Ag–Ag (2.92 Å), 2.3 Ag–Ga (2.71 Å) and 2.3 Ga–Sn (2.79 Å) bonds per nm², for the two new faces together.", "Another cut of this face gives 0.73 J/m², as the mean of its two sides."]}, "run_times": {"this_property": ["The learned potential PET-OMat, first guess at the structure, which DFT may not use (5 atoms): 6 s on 4 vCPUs (AMD EPYC).", "The learned potential PET-OMat, screening and relaxations of candidate slabs, 3 runs (at most 112 atoms): from 48 s (1 face) to 2.7 min (12 faces) on 16 vCPUs (AMD EPYC), summing to 4.4 min.", "r²SCAN relaxation in a fixed cell, 6 runs (cell with vacuum): from 17 s (15 atoms, 64 k-points, 4 steps) to 3.6 min (40 atoms, 24 k-points, 6 steps) on 16 vCPUs, summing to 12 min.", "r²SCAN single point, 10 runs: from 18 s (5 atoms, 2,160 k-points) to 11 min (60 atoms, 45 k-points, cell with vacuum) on 16 vCPUs, summing to 20 min.", "r²SCAN single point, 2 runs (5 atoms): 82 s (12×12×12 k-mesh) and 5.3 min (1,863 k-points) on 4 vCPUs (Intel Xeon).", "Together these used 10 vCPU-hours.", "These runs were for 6 cuts of its faces together."]}}